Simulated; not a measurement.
{"step": "Al(CH3CH(CH2)CH3)2(EtCp)* → Al(CH3CH(CH2)CH3)2* + (EtCp)*", "abbreviations": {"CH3CH(CH2)CH3": "isobutyl, C4H9", "EtCp": "ethylcyclopentadienyl, C7H9"}, "face": "NiAl(100)", "about": "Part of a network of reactions for the thermal atomic layer deposition of NiAl on itself. The slab was cut from the crystal at rev-vdW-DF2's lattice (a = 2.881 Å), and is 8.6 Å thick, with its lowest 57% of atoms held and Al outermost. In rev-vdW-DF2 its surface energy is 26% above that of the lowest face that was tried, (110), at chemical potentials midway between those of the film's equilibria with its two neighbouring solids. In rev-vdW-DF2's tests of this slab with Cl, CO and an adatom, a finer k-mesh than the energies' moved an energy of adsorption by up to 0.02 eV (1.4%), a wider cell (where the site was the same) by 0.007 eV (0.4%), and more held layers by 0.03 eV (1.9%), where the percentages are of those energies' mean size.", "method": "Plane-wave PAW DFT in our DFT code. rev-vdW-DF2 made the structures and vibrations, from starts that learned potentials proposed, and r²SCAN+rVV10, optB88-vdW and RPBE are single points on those structures. optB88-vdW is close kin to rev-vdW-DF2, so their agreement shows little, and RPBE has no dispersion, so it binds large fragments too weakly. A star marks what is adsorbed. Each fragment is alone in its cell on a clean face, where a film that grows is crowded and rough. Energies are electronic, with no zero-point energy unless they say so. The slab is Al72Ni54, with its lowest 72 atoms held, in a cell of 1.49 nm² by 30 Å, with a dipole correction. Its k-mesh is 2×2 shifted for structures and 3×3 shifted for energies, which are extrapolated from a Gaussian smearing of 0.2 eV. Each energy had a search for lower electronic states. rev-vdW-DF2's also tested for a magnet, and the other methods have spin only where it found one. Wavenumbers are with the slab held still, so by the reduced mass the stretch of a bond to one of its atoms is too low, by up to about half where that atom is much the lighter. Reactants and products are each at their lowest found, and apart, from runs that aren't among those timed here. Free molecules and solids were relaxed in rev-vdW-DF2 too, in cells and meshes of their own, and each method has one cutoff for them and the slab. Atoms count as bonded within 1.22 times the sum of their covalent radii plus 0.1 Å, and hollows of different stacking aren't told apart.", "search": "The learned potential PET-MAD began 32 scans, and refined the lowest, which it also tried at 24 other places. Another learned potential climbed from 32 copies of the lowest tops. A second search began from a low pose of Al(CH3CH(CH2)CH3)2(EtCp)* that DFT had relaxed. DFT tried 2 of the lowest paths, and a lower one may exist. Moves between sites and conformers are taken to be faster than the step. One calculator jumped between all these structures, which is the likely cause of any warning on its trajectory's energy.", "known_errors": ["Against 15 barriers of small molecules on Ru, Rh, Ir and NiAl, derived from measurements (three are those of functionals that match molecular beams, one of them RPBE), the mean absolute error was 0.41 eV (46% of the mean size) in rev-vdW-DF2, 0.50 (55%) in r²SCAN+rVV10, 0.35 (39%) in optB88-vdW and 0.16 (18%) in RPBE. On average rev-vdW-DF2 put the 7 from the gas 0.56 eV (77%) too low, the 5 splittings on the surface 0.29 eV (31%) too low and the 3 recombinations 0.28 eV (22%) too high. In rev-vdW-DF2, 29 differences between them of over 0.2 eV (0.87 on average) were 58% off, and 86% had the right sign. So rev-vdW-DF2 missed our pass mark (0.2 eV and 25%, with differences under 50% off and 85% right in sign). RPBE met it. Trends between faces are barely tested. No measured case had a halogen, a precursor or a large ligand, or was on Mo or a silicide.", "In all 26 whole reactions that were checked against tabulated enthalpies (of metal halides, carbonyls and RuO₄), all four methods put the way from the gaseous precursor to the film too far uphill, by a mean 1.6 to 1.9 eV a molecule (47% to 57% of the mean size). Their spread doesn't show this error, and how it's shared among the steps is unknown.", "A random 162 steps were searched again on PET-MAD alone, about three times as hard and from another seed. In rev-vdW-DF2 its top was over 0.1 eV lower (about 14% of a typical barrier) in 24, and that much higher in 11. Only 10 of the lower ones were converged saddles that lead to the products, and those were at most 0.5 eV lower.", "As a test of the program alone, VASP made r²SCAN+rVV10 single points on the same structures for 1099 steps of smaller fragments without spin. Its barriers differed from our DFT code's by a mean 0.004 eV (0.6% of their mean size), and by at most 0.03."], "outcome": "The top is a saddle that was converged on DFT's forces, with a negative curvature along its mode. DFT relaxations from its two sides gave the structures before and after it. Those could stop at 0.05 eV/Å, so either may be a shelf and no true minimum.", "top_above_the_reactants_eV": {"rev-vdW-DF2": 0.61, "r²SCAN+rVV10": 0.59, "optB88-vdW": 0.67, "RPBE": 0.54, "range": "0.13 eV, 22% of their mean size (0.08 eV without RPBE)"}, "top_above_the_free_molecule_eV": {"rev-vdW-DF2": -2.3, "r²SCAN+rVV10": -2.37, "optB88-vdW": -2.43, "RPBE": 0.03, "range": "2.46 eV, 138% of their mean size (0.13 eV without RPBE)", "signs": "too near zero to tell"}, "reaction_energy_eV": {"rev-vdW-DF2": -0.9, "r²SCAN+rVV10": -1.01, "optB88-vdW": -0.8, "RPBE": -1.29, "range": "0.49 eV, 49% of their mean size (0.21 eV without RPBE)", "signs": "agree"}, "rates": {"about": "By transition-state theory, at kT/h over the highest in free energy of the top and the two sides, with no tunnelling, diffusion or count of equivalent paths. Where two fragments meet, a constant is per site, and is to be multiplied by both coverages. The adsorbate's atoms vibrate harmonically on a rigid slab, with imaginary modes and those under 50 cm⁻¹ raised to that, which understates the entropy of what is loosely bound.", "°C": [200, 300, 400], "forward": {"rev-vdW-DF2_zero_point_change_to_the_top_eV": -0.02, "rev-vdW-DF2_prefactor_over_the_top_at_300_°C_per_s": "5.6e+12", "log10_rate_constant_per_s": {"rev-vdW-DF2": [6.4, 7.5, 8.3], "r²SCAN+rVV10": [6.6, 7.7, 8.5], "optB88-vdW": [5.7, 7.0, 7.9], "RPBE": [7.1, 8.1, 8.9], "range": [1.4, 1.1, 1.0], "range_without_RPBE": [0.9, 0.7, 0.6]}}, "backward": {"rev-vdW-DF2_zero_point_change_to_the_top_eV": -0.04, "rev-vdW-DF2_prefactor_over_the_top_at_300_°C_per_s": "4.9e+11", "log10_rate_constant_per_s": {"rev-vdW-DF2": [-4.0, -1.3, 0.7], "r²SCAN+rVV10": [-5.0, -2.1, 0.0], "optB88-vdW": [-3.6, -0.9, 0.9], "RPBE": [-7.5, -4.2, -1.8], "range": [3.9, 3.3, 2.7], "range_without_RPBE": [1.4, 1.2, 0.9]}}, "from_the_gas": {"about": "Of an ideal gas that is trapped at every collision, and then either leaves or takes this step, on 15 sites a nm².", "collisions_per_site_and_s_at_10_Pa": [5300.0, 4800.0, 4400.0], "log10_chance_per_collision": {"rev-vdW-DF2": [0.0, 0.0, 0.0], "r²SCAN+rVV10": [0.0, 0.0, 0.0], "optB88-vdW": [0.0, 0.0, 0.0], "RPBE": [-7.8, -7.8, -7.8], "range": [7.8, 7.8, 7.8], "range_without_RPBE": [0.0, 0.0, 0.0]}}}, "in_rev-vdW-DF2": {"apart": {"Al(CH3CH(CH2)CH3)2(EtCp)*": "Al to 2 Al; C to 1 Al (×5)", "Al(CH3CH(CH2)CH3)2*": "Al to 4 Al; C to 1 Al", "(EtCp)*": "C to 1 Al (×4)"}, "along_the_path": {"before": {"eV_against_the_top_on_the_structures_mesh": -0.57, "parting_Al1–C38_Å": 2.02, "bonded": "Al to 2 Al; C to 1 Al (×5)"}, "top": {"eV_against_the_top_on_the_structures_mesh": 0.0, "parting_Al1–C38_Å": 2.5, "bonded": "Al to 2 Al; C to 1 Al (×5)"}, "after": {"eV_against_the_top_on_the_structures_mesh": -1.86, "parting_Al1–C38_Å": 5.55, "bonded": "Al to 4 Al; C to 1 Al (×6)"}}, "at_the_top": {"bonds_to_the_slab_Å": {"Al1–Al(s)": [2.54, 2.87], "C2–Al(s)": [2.33], "C35–Al(s)": [2.05], "C36–Al(s)": [2.12], "C40–Al(s)": [2.15], "C42–Al(s)": [2.04]}, "own_bonds_Å": {"Al1–C2": 2.15, "C2–C5": 1.56, "C5–C7": 1.53, "C5–C11": 1.53, "Al1–C15": 2.01, "C15–C18": 1.54, "C18–C20": 1.53, "C18–C24": 1.53, "C28–C32": 1.53, "C32–C35": 1.54, "C35–C36": 1.56, "Al1–C38": 2.5, "C36–C38": 1.45, "C38–C40": 1.44, "C35–C42": 1.58, "C40–C42": 1.55}, "bader_charge_e": -2.98, "bader_charges_e": {"Al1": 1.12, "C2": -0.86, "C5": 0.08, "C7": 0.01, "C11": 0.02, "C15": -0.65, "C18": 0.09, "C20": 0.01, "C24": 0.01, "C28": 0.02, "C32": 0.06, "C35": -0.55, "C36": -0.51, "C38": -0.29, "C40": -0.48, "C42": -0.6}, "work_function_eV": {"clean": 4.24, "with_it": 3.72}, "largest_move_of_a_slab_atom_Å": 0.15, "wavenumbers_cm-1": "335i 44 62 65 69 83 88 93 100 107 113 128 142 163 168 170 186 224 233 243 251 268 277 280 285 302 311 342 363 366 382 396 401 430 472 506 513 541 576 615 649 665 725 746 789 796 797 806 866 879 895 895 897 916 938 939 943 947 964 988 995 1003 1007 1020 1044 1055 1057 1087 1143 1156 1160 1161 1166 1185 1188 1194 1251 1265 1287 1291 1295 1297 1306 1317 1339 1341 1343 1349 1357 1364 1391 1411 1421 1424 1425 1429 1431 1433 1439 1443 1448 1450 2801 2845 2850 2863 2871 2884 2884 2888 2891 2901 2904 2905 2927 2929 2931 2961 2961 2966 2968 2980 2990 2990 2992 2994 2995 3004 3024", "structure_Å": "Al1 0.00 0.00 2.30; C2 0.82 -1.98 2.40; H3 -0.21 -2.22 2.75; H4 1.03 -2.90 1.82; C5 1.80 -2.04 3.61; H6 1.87 -1.05 4.10; C7 3.21 -2.45 3.20; H8 3.63 -1.78 2.43; H9 3.90 -2.44 4.07; H10 3.22 -3.48 2.79; C11 1.26 -3.03 4.66; H12 1.17 -4.03 4.21; H13 0.26 -2.73 5.02; H14 1.93 -3.10 5.52; C15 -0.66 0.37 4.16; H16 -0.08 -0.26 4.87; H17 -0.37 1.41 4.40; C18 -2.16 0.21 4.45; H19 -2.32 0.36 5.54; C20 -2.66 -1.20 4.12; H21 -3.73 -1.32 4.38; H22 -2.09 -1.97 4.65; H23 -2.58 -1.40 3.03; C24 -2.99 1.26 3.72; H25 -2.66 2.28 3.96; H26 -2.91 1.14 2.63; H27 -4.06 1.19 3.98; C28 4.40 5.34 3.28; H29 5.32 4.73 3.21; H30 4.44 6.09 2.47; H31 4.44 5.88 4.24; C32 3.14 4.49 3.18; H33 2.26 5.15 3.22; H34 3.07 3.83 4.08; C35 3.02 3.60 1.93; C36 1.69 2.80 2.01; H37 0.86 3.30 2.54; C38 2.02 1.46 2.45; H39 1.60 1.00 3.37; C40 3.37 1.13 2.05; H41 3.89 0.34 2.60; C42 4.13 2.47 1.88; H43 4.84 2.60 2.73; Al(s) 1.01 -1.56 0.11; Al(s) -1.03 0.46 0.03; Al(s) 3.06 4.50 0.09; Al(s) 1.03 2.49 0.02; Al(s) 3.10 0.43 0.04; Al(s) 5.10 2.47 0.09"}}, "notes": ["Whatever has over nine atoms other than H is in a wider cell than the rest. Each energy is taken against its own cell's clean slab.", "Past the top further bonds part, to give Al(CH3CH(CH2)CH3)* + (EtCp)* + CH3CH(CH2)CH3*, so the path doesn't end at the equation's products, and any backward rate follows only from detailed balance.", "No barrier was sought between the gas and its adsorbed state."], "doubts": ["Some of these results are doubtful; see the notes after them."], "notes_on_the_results": {"doubts": ["Al(CH3CH(CH2)CH3)2(EtCp)* is 0.44 eV higher in rev-vdW-DF2 in the lowest pose found with no bond past the usual limit.", "Al(CH3CH(CH2)CH3)2(EtCp)* has a ring that lies on the slab, and holds its Al by only one carbon, so it's well on the way to splitting."]}, "run_times": ["a search for a fragment's poses with the learned potential PET-MAD (169 atoms): 1,676 s on 16 vCPUs (AMD EPYC).", "a search for a step's saddles with the learned potential PET-MAD, 2 runs (169 atoms): 3,771 to 5,021 s each on 16 vCPUs (AMD EPYC).", "rev-vdW-DF2 search for a saddle and its ends in our DFT code, with the learned potential PET-MAD choosing the steps, 3 runs (169 atoms): 1,034 to 2,813 s each on 16 vCPUs (Intel Xeon).", "rev-vdW-DF2 relaxation of a slab in our DFT code (126 atoms): 69 s on 16 vCPUs (Intel Xeon).", "rev-vdW-DF2 single point on a slab in our DFT code, with a search for lower electronic states, 3 runs (126 to 169 atoms): 56 to 1,028 s each on 16 vCPUs (AMD EPYC, Intel Xeon).", "r²SCAN+rVV10 single point on a slab in our DFT code, with a search for lower electronic states, 2 runs (126 to 169 atoms): 351 to 624 s each on 16 vCPUs (AMD EPYC, Intel Xeon).", "optB88-vdW single point on a slab in our DFT code, with a search for lower electronic states, 2 runs (126 to 169 atoms): 128 to 435 s each on 16 vCPUs (AMD EPYC, Intel Xeon).", "RPBE single point on a slab in our DFT code, with a search for lower electronic states, 2 runs (126 to 169 atoms): 76 to 93 s each on 16 vCPUs (AMD EPYC).", "searches for saddles and their ends with a learned potential, and not DFT (169 atoms): 36 s on one shared H100.", "rev-vdW-DF2 force constants of an adsorbate by finite differences in our DFT code, 8 runs (169 atoms): 969 to 1,317 s each on 16 vCPUs (AMD EPYC, Intel Xeon)."]}